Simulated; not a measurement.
{"material": "amorphous Sn₀.₆Zr₀.₄O₂ on GaP", "family": "amorphous insulators on silicon, germanium and other cubic channels", "design": {"channel": "GaP", "host": "Sn", "guest": "Zr", "share": 0.4, "nitrogen": 0}, "what": "one periodic stack of amorphous Sn₀.₆Zr₀.₄O₂ and GaP(001), with two interfaces", "formula": "Ga48Sn24Zr16O92P40", "method": "A stack is periodic, with two abrupt interfaces on GaP(001), and has no native oxide, interlayer, hydrogen or fixed charge. Both of the channel's faces end in Ga. The insulator has just enough extra anions to take the electrons of the faces' cut bonds. The insulator was melted and quenched between the faces by the learned potential PET-MAD, with every mass set to 25 u, under restraints that keep the channel whole, its back bonds free of anions, the anions apart and the film unpolarised. Then r²SCAN relaxed it for up to about eight steps at one k-point, with the channel's inner planes held, and lined up the two sides by the potentials at their atoms. The insulator's edges are medians over 6 cells of the glass alone, which PET-MAD quenched and r²SCAN relaxed. They are from PBE0 with 1/ε∞ of exact exchange, in one snapshot of PET-MAD's zero-point and 300 K vibrations. The channel's edges are HSE06's at r²SCAN's lattice, with the valence edge raised as spin–orbit coupling raises r²SCAN's. The code is our DFT code, but for the channel's lattice and spin–orbit shift and the glass's ε∞, which are VASP's.", "check_against_measurements": {"summary": "This method failed its check, against internal photoemission from one group on 12 channels and photoemission from seven groups on silicon. Between channels, a change in the insulator's conduction edge over the channel's valence edge was 0.68 eV off (root mean square), where 0.5 was allowed and predicting no change gives 0.70. A change of insulator was 0.69 eV off for electrons, against 0.64, and 0.87 for holes, against 0.92. Without silica, both were about twice as far off as predicting no change. Against internal photoemission, the conduction edges of insulators other than silica lay 0.5 eV too low on silicon, on average, and 0.5 eV too high on germanium. Barriers for holes were 0.7 eV too high on average, and Al₂O₃'s and HfO₂'s on silicon 0.9 to 2.3 eV too high. Nine of the alloy channels weren't compared, SiGe among them. The channel's gap, which the barrier for electrons subtracts, is unchecked, as are the density, the permittivity and the bonds.", "properties": {}}, "caveats": ["The potential feels no long-range field, and it sets where the ions near the interface end up, and so the interface's dipole. Melting eight pairs again in r²SCAN moved their mean barriers by up to 0.7 eV, and the standard errors leave that out.", "A stack has a gap if r²SCAN gives it over 0.3 eV at its one k-point. The others are averaged in, and the mean is unsound if they are the majority.", "By our own rule, a cell is partly crystallised if its cations' strongest Bragg peak is over half a perfect crystal's. Glassy ones have 0.15 to 0.4 of it, and some lie between.", "The hybrid's gaps of these glasses can miss those of real films by about 2 eV either way. Silica's is 9.9 eV against a measured 8.9 (Afanas'ev and Stesmans, 2000)."], "this_stack": {"electron_barrier_ev": -0.558, "hole_barrier_ev": 2.593, "r2scan_gap_at_one_k_point_ev": 1.151}, "mean_of_all_stacks": {"electron_barrier_ev": -0.644, "hole_barrier_ev": 2.68, "percent_with_a_gap": 90.0}, "partly_crystallised": false, "strongest_bragg_peak_of_the_cations": 0.244, "mean_atom_of_the_channel_faces": {"bonds_to_insulator_anions": 2.125, "bonds_to_insulator_cations": 0.0, "bonds_along_the_face": 0.0, "share_with_under_four_bonds": 0.0}, "largest_force_left_ev_angstrom": 0.08, "quench_ps": 14.1, "structure_from_learned_potential": {"lattice_angstrom": [[10.9, 0.0, 0.0], [0.0, 10.9, 0.0], [0.0, 0.0, 31.656]], "sites_fractional": [["Ga", 0.9961, 0.0334, 0.4343], ["Ga", 0.2266, 0.2493, 0.4335], ["Ga", 0.0259, 0.55, 0.4391], ["Ga", 0.2423, 0.7492, 0.4232], ["Ga", 0.4861, 0.9701, 0.4378], ["Ga", 0.7237, 0.2407, 0.4275], ["Ga", 0.5162, 0.5233, 0.4371], ["Ga", 0.744, 0.7389, 0.4235], ["P", 0.1158, 0.3851, 0.391], ["P", 0.3735, 0.1236, 0.3955], ["P", 0.1123, 0.8884, 0.3897], ["P", 0.3791, 0.6217, 0.3867], ["P", 0.6146, 0.3787, 0.3858], ["P", 0.8669, 0.131, 0.3868], ["P", 0.6154, 0.8726, 0.3866], ["P", 0.8846, 0.6252, 0.3861], ["Ga", 0.0006, 0.2565, 0.3455], ["Ga", 0.2501, 0.0038, 0.3474], ["Ga", 0.0013, 0.755, 0.3444], ["Ga", 0.2492, 0.4963, 0.3461], ["Ga", 0.4953, 0.2468, 0.3461], ["Ga", 0.7467, 0.998, 0.3447], ["Ga", 0.4964, 0.7465, 0.3431], ["Ga", 0.7514, 0.4969, 0.3453], ["P", 0.125, 0.125, 0.3013], ["P", 0.375, 0.375, 0.3013], ["P", 0.125, 0.625, 0.3013], ["P", 0.375, 0.875, 0.3013], ["P", 0.625, 0.125, 0.3013], ["P", 0.875, 0.375, 0.3013], ["P", 0.625, 0.625, 0.3013], ["P", 0.875, 0.875, 0.3013], ["Ga", 0.0, 0.0, 0.2582], ["Ga", 0.25, 0.25, 0.2582], ["Ga", 0.0, 0.5, 0.2582], ["Ga", 0.25, 0.75, 0.2582], ["Ga", 0.5, 0.0, 0.2582], ["Ga", 0.75, 0.25, 0.2582], ["Ga", 0.5, 0.5, 0.2582], ["Ga", 0.75, 0.75, 0.2582], ["P", 0.125, 0.375, 0.2152], ["P", 0.375, 0.125, 0.2152], ["P", 0.125, 0.875, 0.2152], ["P", 0.375, 0.625, 0.2152], ["P", 0.625, 0.375, 0.2152], ["P", 0.875, 0.125, 0.2152], ["P", 0.625, 0.875, 0.2152], ["P", 0.875, 0.625, 0.2152], ["Ga", 0.0, 0.25, 0.1722], ["Ga", 0.25, 0.0, 0.1722], ["Ga", 0.0, 0.75, 0.1722], ["Ga", 0.25, 0.5, 0.1722], ["Ga", 0.5, 0.25, 0.1722], ["Ga", 0.75, 0.0, 0.1722], ["Ga", 0.5, 0.75, 0.1722], ["Ga", 0.75, 0.5, 0.1722], ["P", 0.125, 0.125, 0.1291], ["P", 0.375, 0.375, 0.1291], ["P", 0.125, 0.625, 0.1291], ["P", 0.375, 0.875, 0.1291], ["P", 0.625, 0.125, 0.1291], ["P", 0.875, 0.375, 0.1291], ["P", 0.625, 0.625, 0.1291], ["P", 0.875, 0.875, 0.1291], ["Ga", 0.0041, 0.9969, 0.0829], ["Ga", 0.2462, 0.2562, 0.0852], ["Ga", 0.9999, 0.4974, 0.0835], ["Ga", 0.2557, 0.7453, 0.0874], ["Ga", 0.4993, 0.0003, 0.0854], ["Ga", 0.7615, 0.2432, 0.0855], ["Ga", 0.5009, 0.4978, 0.0856], ["Ga", 0.7477, 0.7542, 0.0861], ["P", 0.1192, 0.3664, 0.0376], ["P", 0.3815, 0.1371, 0.0447], ["P", 0.1451, 0.8724, 0.0436], ["P", 0.3698, 0.6194, 0.0424], ["P", 0.6447, 0.38, 0.0475], ["P", 0.8825, 0.1233, 0.0364], ["P", 0.6229, 0.8764, 0.0398], ["P", 0.8771, 0.6376, 0.044], ["Ga", 0.0278, 0.214, 0.9829], ["Ga", 0.2677, 0.0098, 0.0015], ["Ga", 0.0156, 0.751, 0.0014], ["Ga", 0.221, 0.5156, 0.9959], ["Ga", 0.5228, 0.2567, 0.0064], ["Ga", 0.7368, 0.0139, 0.9962], ["Ga", 0.5128, 0.7306, 0.0006], ["Ga", 0.7477, 0.519, 0.0013], ["O", 0.1225, 0.5919, 0.6226], ["O", 0.5776, 0.7437, 0.7911], ["O", 0.5272, 0.4806, 0.88], ["Zr", 0.7688, 0.1307, 0.8147], ["O", 0.2402, 0.6933, 0.8231], ["Zr", 0.3858, 0.8622, 0.9067], ["O", 0.7802, 0.2248, 0.6391], ["O", 0.1202, 0.2977, 0.7096], ["O", 0.3516, 0.8546, 0.4538], ["O", 0.9582, 0.1, 0.5786], ["Zr", 0.6116, 0.2662, 0.5152], ["O", 0.0179, 0.8295, 0.6116], ["O", 0.1649, 0.103, 0.7603], ["O", 0.3102, 0.7472, 0.6443], ["O", 0.4536, 0.7284, 0.8597], ["O", 0.5186, 0.3957, 0.4772], ["O", 0.3222, 0.7781, 0.5561], ["Zr", 0.3971, 0.814, 0.8054], ["O", 0.4918, 0.5932, 0.6891], ["Zr", 0.7369, 0.9697, 0.5014], ["Zr", 0.6718, 0.6505, 0.6818], ["O", 0.9343, 0.0954, 0.7909], ["Sn", 0.0876, 0.7798, 0.8502], ["Sn", 0.8498, 0.3929, 0.6573], ["O", 0.4412, 0.5425, 0.5779], ["O", 0.554, 0.9469, 0.8923], ["O", 0.4438, 0.7263, 0.9469], ["O", 0.573, 0.3262, 0.7307], ["Sn", 0.7869, 0.0763, 0.5985], ["Sn", 0.4973, 0.158, 0.7569], ["O", 0.9418, 0.5387, 0.4896], ["O", 0.8397, 0.8749, 0.7471], ["O", 0.773, 0.9883, 0.6524], ["O", 0.5481, 0.908, 0.4933], ["O", 0.326, 0.7422, 0.7505], ["Zr", 0.2278, 0.1126, 0.6983], ["O", 0.8423, 0.3101, 0.7941], ["O", 0.9468, 0.3986, 0.8747], ["O", 0.6999, 0.4036, 0.5482], ["O", 0.3705, 0.2118, 0.8071], ["O", 0.9456, 0.8925, 0.876], ["Sn", 0.042, 0.243, 0.8862], ["O", 0.4583, 0.2932, 0.5465], ["O", 0.731, 0.5491, 0.7278], ["O", 0.0785, 0.8471, 0.71], ["O", 0.9597, 0.8586, 0.963], ["O", 0.0802, 0.6067, 0.9748], ["Zr", 0.3666, 0.429, 0.5183], ["Sn", 0.2207, 0.0867, 0.8232], ["O", 0.6688, 0.6, 0.4486], ["O", 0.5898, 0.8135, 0.7035], ["Zr", 0.7541, 0.8861, 0.8822], ["O", 0.6934, 0.1204, 0.5478], ["O", 0.8329, 0.465, 0.9557], ["Zr", 0.017, 0.2598, 0.763], ["O", 0.751, 0.1341, 0.876], ["O", 0.0176, 0.3295, 0.5307], ["O", 0.0082, 0.6223, 0.8795], ["Sn", 0.005, 0.9507, 0.7558], ["O", 0.643, 0.1193, 0.4642], ["O", 0.3118, 0.4768, 0.7565], ["Zr", 0.4147, 0.4316, 0.7099], ["Sn", 0.6011, 0.6177, 0.8397], ["O", 0.115, 0.9209, 0.8074], ["Sn", 0.8338, 0.7552, 0.5972], ["O", 0.0541, 0.4516, 0.7821], ["O", 0.4837, 0.2212, 0.892], ["O", 0.7966, 0.8418, 0.4651], ["O", 0.6104, 0.5993, 0.9804], ["O", 0.7233, 0.9476, 0.8208], ["O", 0.2673, 0.3359, 0.48], ["Sn", 0.7656, 0.5137, 0.4973], ["O", 0.7632, 0.535, 0.8161], ["O", 0.4237, 0.6015, 0.487], ["O", 0.6198, 0.141, 0.9776], ["Sn", 0.4226, 0.7734, 0.5057], ["Zr", 0.6234, 0.5447, 0.5842], ["Sn", 0.9424, 0.5257, 0.8264], ["Zr", 0.6651, 0.8849, 0.76], ["O", 0.7615, 0.3354, 0.4744], ["O", 0.0113, 0.3688, 0.6221], ["O", 0.699, 0.4841, 0.6416], ["O", 0.9803, 0.0922, 0.7118], ["O", 0.336, 0.9668, 0.698], ["O", 0.7885, 0.9051, 0.5631], ["O", 0.681, 0.6409, 0.5336], ["Sn", 0.9893, 0.5056, 0.9299], ["O", 0.4832, 0.3677, 0.9673], ["O", 0.1755, 0.0836, 0.6392], ["O", 0.9527, 0.1394, 0.93], ["O", 0.1505, 0.6477, 0.4546], ["O", 0.0135, 0.6831, 0.7987], ["O", 0.488, 0.9728, 0.7709], ["Sn", 0.0983, 0.9872, 0.5964], ["O", 0.7397, 0.9704, 0.9405], ["O", 0.89, 0.5869, 0.5772], ["O", 0.9576, 0.5233, 0.6821], ["O", 0.8451, 0.3021, 0.7142], ["Sn", 0.4891, 0.3263, 0.8417], ["O", 0.5439, 0.4672, 0.801], ["Zr", 0.4685, 0.5233, 0.9396], ["O", 0.1358, 0.0803, 0.974], ["Sn", 0.127, 0.4458, 0.6712], ["O", 0.1523, 0.6065, 0.7078], ["O", 0.3376, 0.9517, 0.8431], ["O", 0.3775, 0.2173, 0.7121], ["Sn", 0.8063, 0.1224, 0.6951], ["O", 0.1822, 0.8425, 0.9022], ["O", 0.0803, 0.3412, 0.9406], ["Sn", 0.0403, 0.1561, 0.5198], ["Zr", 0.0334, 0.7148, 0.6715], ["O", 0.1519, 0.0914, 0.8844], ["O", 0.1622, 0.0316, 0.5402], ["O", 0.9115, 0.0511, 0.4879], ["Sn", 0.053, 0.9719, 0.9256], ["O", 0.3601, 0.9628, 0.9568], ["O", 0.2914, 0.5139, 0.9442], ["O", 0.1085, 0.1447, 0.4583], ["O", 0.2112, 0.5143, 0.5517], ["Sn", 0.1821, 0.6025, 0.7702], ["Sn", 0.0361, 0.4755, 0.5683], ["Sn", 0.6079, 0.1085, 0.9155], ["O", 0.6095, 0.2285, 0.8056], ["O", 0.6854, 0.0853, 0.743], ["Sn", 0.2898, 0.6357, 0.5959], ["O", 0.1049, 0.2419, 0.8252], ["Sn", 0.7041, 0.4107, 0.7671], ["Zr", 0.3976, 0.7961, 0.6959], ["O", 0.7126, 0.7152, 0.8773], ["O", 0.3036, 0.4265, 0.6593], ["O", 0.8492, 0.7278, 0.6609], ["O", 0.6574, 0.7071, 0.6144]]}, "structure_after_r2scan": {"lattice_angstrom": [[10.9, 0.0, 0.0], [0.0, 10.9, 0.0], [0.0, 0.0, 31.656]], "sites_fractional": [["Ga", 0.9983, 0.0256, 0.4329], ["Ga", 0.2297, 0.2448, 0.4377], ["Ga", 0.0296, 0.5404, 0.4376], ["Ga", 0.2386, 0.741, 0.4216], ["Ga", 0.4739, 0.9596, 0.435], ["Ga", 0.7305, 0.2417, 0.4272], ["Ga", 0.5216, 0.5119, 0.4366], ["Ga", 0.7404, 0.7339, 0.4256], ["P", 0.1209, 0.3799, 0.3927], ["P", 0.3727, 0.1228, 0.3962], ["P", 0.112, 0.8837, 0.3889], ["P", 0.3821, 0.6172, 0.3872], ["P", 0.6183, 0.3763, 0.3855], ["P", 0.8697, 0.1291, 0.3868], ["P", 0.6155, 0.8686, 0.3872], ["P", 0.8835, 0.6231, 0.3876], ["Ga", 0.0021, 0.2556, 0.3454], ["Ga", 0.2492, 0.003, 0.3469], ["Ga", 0.9989, 0.7522, 0.344], ["Ga", 0.2493, 0.495, 0.3458], ["Ga", 0.4951, 0.246, 0.3458], ["Ga", 0.7463, 0.9973, 0.3446], ["Ga", 0.4959, 0.7448, 0.3428], ["Ga", 0.7519, 0.4979, 0.3448], ["P", 0.125, 0.125, 0.3013], ["P", 0.375, 0.375, 0.3013], ["P", 0.125, 0.625, 0.3013], ["P", 0.375, 0.875, 0.3013], ["P", 0.625, 0.125, 0.3013], ["P", 0.875, 0.375, 0.3013], ["P", 0.625, 0.625, 0.3013], ["P", 0.875, 0.875, 0.3013], ["Ga", 0.0, 0.0, 0.2582], ["Ga", 0.25, 0.25, 0.2582], ["Ga", 0.0, 0.5, 0.2582], ["Ga", 0.25, 0.75, 0.2582], ["Ga", 0.5, 0.0, 0.2582], ["Ga", 0.75, 0.25, 0.2582], ["Ga", 0.5, 0.5, 0.2582], ["Ga", 0.75, 0.75, 0.2582], ["P", 0.125, 0.375, 0.2152], ["P", 0.375, 0.125, 0.2152], ["P", 0.125, 0.875, 0.2152], ["P", 0.375, 0.625, 0.2152], ["P", 0.625, 0.375, 0.2152], ["P", 0.875, 0.125, 0.2152], ["P", 0.625, 0.875, 0.2152], ["P", 0.875, 0.625, 0.2152], ["Ga", 0.0, 0.25, 0.1722], ["Ga", 0.25, 0.0, 0.1722], ["Ga", 0.0, 0.75, 0.1722], ["Ga", 0.25, 0.5, 0.1722], ["Ga", 0.5, 0.25, 0.1722], ["Ga", 0.75, 0.0, 0.1722], ["Ga", 0.5, 0.75, 0.1722], ["Ga", 0.75, 0.5, 0.1722], ["P", 0.125, 0.125, 0.1291], ["P", 0.375, 0.375, 0.1291], ["P", 0.125, 0.625, 0.1291], ["P", 0.375, 0.875, 0.1291], ["P", 0.625, 0.125, 0.1291], ["P", 0.875, 0.375, 0.1291], ["P", 0.625, 0.625, 0.1291], ["P", 0.875, 0.875, 0.1291], ["Ga", 0.0034, 0.9971, 0.0829], ["Ga", 0.2456, 0.2559, 0.0851], ["Ga", 0.9991, 0.4975, 0.0835], ["Ga", 0.2545, 0.7461, 0.0873], ["Ga", 0.4985, 0.001, 0.0854], ["Ga", 0.7605, 0.2436, 0.0854], ["Ga", 0.5002, 0.4979, 0.0857], ["Ga", 0.7468, 0.7545, 0.0861], ["P", 0.1177, 0.3662, 0.0369], ["P", 0.38, 0.1369, 0.044], ["P", 0.1432, 0.8726, 0.043], ["P", 0.3675, 0.6186, 0.0421], ["P", 0.6432, 0.3803, 0.047], ["P", 0.88, 0.1224, 0.0357], ["P", 0.6208, 0.8759, 0.0395], ["P", 0.8748, 0.6365, 0.0437], ["Ga", 0.0237, 0.2146, 0.9834], ["Ga", 0.2633, 0.0112, 0.0008], ["Ga", 0.0119, 0.7511, 0.0015], ["Ga", 0.2183, 0.5175, 0.9958], ["Ga", 0.5209, 0.2574, 0.0058], ["Ga", 0.7339, 0.0121, 0.9955], ["Ga", 0.5094, 0.7305, 0.0002], ["Ga", 0.7432, 0.5201, 0.0008], ["O", 0.1203, 0.596, 0.6236], ["O", 0.5652, 0.7394, 0.7896], ["O", 0.5187, 0.4781, 0.879], ["Zr", 0.7577, 0.1269, 0.8131], ["O", 0.2258, 0.6936, 0.8211], ["Zr", 0.3779, 0.8614, 0.9064], ["O", 0.7866, 0.2165, 0.6352], ["O", 0.1021, 0.3033, 0.7086], ["O", 0.3442, 0.8487, 0.4525], ["O", 0.9556, 0.0729, 0.5767], ["Zr", 0.6213, 0.2718, 0.5141], ["O", 0.0622, 0.8292, 0.6144], ["O", 0.1511, 0.107, 0.7592], ["O", 0.3253, 0.751, 0.6414], ["O", 0.4402, 0.724, 0.8582], ["O", 0.506, 0.3834, 0.4764], ["O", 0.3029, 0.7892, 0.5517], ["Zr", 0.3834, 0.8103, 0.8042], ["O", 0.4845, 0.5763, 0.6905], ["Zr", 0.7299, 0.9719, 0.4995], ["Zr", 0.6513, 0.6425, 0.6792], ["O", 0.9224, 0.0955, 0.7879], ["Sn", 0.0766, 0.7807, 0.8495], ["Sn", 0.8454, 0.3861, 0.6528], ["O", 0.4142, 0.553, 0.5765], ["O", 0.5445, 0.9457, 0.8905], ["O", 0.4376, 0.7279, 0.9463], ["O", 0.5634, 0.3219, 0.7313], ["Sn", 0.7841, 0.0614, 0.5976], ["Sn", 0.4883, 0.1544, 0.7576], ["O", 0.9523, 0.5253, 0.4907], ["O", 0.8275, 0.8742, 0.7445], ["O", 0.7495, 0.9883, 0.6529], ["O", 0.5395, 0.9094, 0.4918], ["O", 0.3125, 0.7452, 0.7483], ["Zr", 0.2124, 0.1282, 0.6971], ["O", 0.8254, 0.307, 0.7918], ["O", 0.9352, 0.3993, 0.8739], ["O", 0.715, 0.4028, 0.5483], ["O", 0.3586, 0.2096, 0.808], ["O", 0.9362, 0.891, 0.876], ["Sn", 0.0292, 0.2425, 0.8856], ["O", 0.4902, 0.3422, 0.5555], ["O", 0.7257, 0.5494, 0.7257], ["O", 0.0599, 0.8398, 0.709], ["O", 0.9547, 0.8613, 0.9638], ["O", 0.076, 0.6069, 0.9743], ["Zr", 0.3621, 0.437, 0.5195], ["Sn", 0.2059, 0.0858, 0.8218], ["O", 0.6695, 0.5949, 0.453], ["O", 0.577, 0.8076, 0.702], ["Zr", 0.7444, 0.8843, 0.8806], ["O", 0.6913, 0.1195, 0.5478], ["O", 0.8286, 0.4677, 0.9549], ["Zr", 0.0029, 0.2637, 0.7623], ["O", 0.7445, 0.1268, 0.8746], ["O", 0.9958, 0.3094, 0.5289], ["O", 0.0011, 0.6224, 0.8791], ["Sn", 0.9935, 0.9499, 0.7532], ["O", 0.6526, 0.1254, 0.4653], ["O", 0.2951, 0.4787, 0.7583], ["Zr", 0.3993, 0.4249, 0.7125], ["Sn", 0.589, 0.6153, 0.8384], ["O", 0.0998, 0.922, 0.8061], ["Sn", 0.7766, 0.7236, 0.5864], ["O", 0.0366, 0.4526, 0.7813], ["O", 0.4815, 0.2202, 0.8925], ["O", 0.7877, 0.829, 0.4699], ["O", 0.606, 0.5999, 0.9795], ["O", 0.7126, 0.9433, 0.8188], ["O", 0.264, 0.3182, 0.4883], ["Sn", 0.7744, 0.5193, 0.5007], ["O", 0.7526, 0.5354, 0.8144], ["O", 0.4253, 0.5992, 0.4885], ["O", 0.617, 0.1403, 0.9768], ["Sn", 0.4155, 0.7739, 0.5047], ["Zr", 0.5907, 0.5042, 0.585], ["Sn", 0.9304, 0.5278, 0.8266], ["Zr", 0.6539, 0.8805, 0.7582], ["O", 0.7582, 0.3431, 0.4744], ["O", 0.0069, 0.3738, 0.6167], ["O", 0.685, 0.4651, 0.6397], ["O", 0.9708, 0.088, 0.7084], ["O", 0.3133, 0.9752, 0.6956], ["O", 0.7647, 0.8941, 0.5625], ["O", 0.6725, 0.6325, 0.5397], ["Sn", 0.9855, 0.5058, 0.9297], ["O", 0.479, 0.3683, 0.9667], ["O", 0.1701, 0.1115, 0.637], ["O", 0.9439, 0.1382, 0.9296], ["O", 0.1522, 0.639, 0.4546], ["O", 0.9983, 0.6849, 0.7985], ["O", 0.4764, 0.9681, 0.7673], ["Sn", 0.113, 0.9908, 0.5975], ["O", 0.7313, 0.9657, 0.9394], ["O", 0.8916, 0.5877, 0.5678], ["O", 0.9425, 0.5235, 0.6768], ["O", 0.8347, 0.3009, 0.7111], ["Sn", 0.4794, 0.3228, 0.842], ["O", 0.5349, 0.4617, 0.8002], ["Zr", 0.4631, 0.5237, 0.9394], ["O", 0.13, 0.0806, 0.9734], ["Sn", 0.1165, 0.4507, 0.6681], ["O", 0.1347, 0.6077, 0.7058], ["O", 0.3257, 0.9507, 0.8401], ["O", 0.3676, 0.2171, 0.7149], ["Sn", 0.7959, 0.1217, 0.6936], ["O", 0.1735, 0.8437, 0.9009], ["O", 0.0743, 0.3406, 0.9389], ["Sn", 0.0398, 0.1413, 0.5187], ["Zr", 0.0144, 0.7191, 0.6655], ["O", 0.1421, 0.092, 0.8831], ["O", 0.1754, 0.0417, 0.5421], ["O", 0.9119, 0.0383, 0.4866], ["Sn", 0.0454, 0.9725, 0.9255], ["O", 0.3539, 0.9655, 0.9552], ["O", 0.2858, 0.5128, 0.9435], ["O", 0.1104, 0.1343, 0.4581], ["O", 0.1971, 0.5178, 0.5488], ["Sn", 0.1657, 0.6063, 0.7675], ["Sn", 0.025, 0.4656, 0.5586], ["Sn", 0.6026, 0.1042, 0.9152], ["O", 0.5948, 0.2185, 0.807], ["O", 0.6751, 0.0833, 0.742], ["Sn", 0.2692, 0.6536, 0.5928], ["O", 0.0903, 0.2423, 0.8245], ["Sn", 0.6943, 0.4135, 0.7647], ["Zr", 0.3843, 0.8108, 0.6947], ["O", 0.7017, 0.7136, 0.8752], ["O", 0.2914, 0.4098, 0.6621], ["O", 0.8304, 0.7261, 0.6475], ["O", 0.6143, 0.6772, 0.6142]]}, "definitions": "The barrier for holes is the channel's valence edge less the insulator's, and that for electrons is the insulator's conduction edge less the channel's. By our own rule, the glass's valence edge passes over one filled level for every 20 anions, which in oxides usually puts it 0.2 to 0.7 eV under the highest, and with nitrogen can put it further. Its conduction edge passes over up to as many empty levels that are spread over fewer than ten atoms.", "run_times": ["r²SCAN and HSE06 on the channel's crystal in our DFT code (8 atoms): 15 s on 16 vCPUs (AMD EPYC).", "melt, quench and vibrations of the glass with PET-MAD, 6 runs (105 atoms): 2,007 to 2,516 s each on 4 vCPUs (AMD EPYC).", "r²SCAN relaxation of the glass in our DFT code, 6 runs (105 atoms): 172 to 466 s each on 16 vCPUs (AMD EPYC, Intel Xeon).", "levels of the glass in our DFT code, once with HSE06 and twice with dielectric-dependent PBE0, 6 runs (105 atoms): 337 to 797 s each on 16 vCPUs (AMD EPYC, Intel Xeon).", "melt and quench of the insulator on the channel with PET-MAD, 10 runs (220 atoms): 513 to 1,322 s each on 16 vCPUs (AMD EPYC, Intel Xeon).", "r²SCAN relaxation of the stack in our DFT code, 10 runs (220 atoms): 139 to 476 s each on 16 vCPUs (Intel Xeon)."]}